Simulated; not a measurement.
{"formula": "Ca2Pt3CuGa4", "space_group": "P-4m2", "property": "relaxed structure and formation energy", "method": {"name": "r²SCAN", "program": "our DFT code", "known_error": "On alloys and other crystals with few anions or none in our tests, it missed measured formation enthalpies by 0.05 eV per atom and volumes by 1.5% on average. Its competing phases and elements may have used any of our builds. Put on one zero, their energies agreed within 0.13 meV per atom in nine of ten, but about one magnetic run in fifty ended in another state."}, "notes": ["A learned potential took the relaxation's first steps, and DFT finished it. No distortion of lower symmetry was looked for, except any that an order of spins or orbitals brings, so the crystal may be unstable against one.", "The values with spin–orbit coupling rest on a further run, with no atom moved. All the others leave it out. In our tests on six compounds, our DFT code and VASP differed by 0.01 eV per atom on average in the coupling's effect on the formation energy.", "The hull is built from a list of measured and predicted phases of these elements, in the same method. Most of those were relaxed by a learned potential and then loosely by DFT, which in a few left the potential's cell as it was.", "In our tests the cohesive energies of 22 transition metals missed by 0.4 eV per atom on average, and a compound carries its elements' errors in proportion.", "The states at the Fermi level are averaged over about 0.1 eV.", "A label such as Pt1 counts that element's sites, in the structure's order.", "The formation energy is relative to fcc Ca, fcc Pt, fcc Cu and α-Ga.", "Our list of phases has no other structure of this formula, so none was compared."], "values": {"formation_energy_eV_per_atom": -0.811, "energy_above_hull_meV_per_atom": 13, "cohesive_energy_eV_per_atom": 4.46, "band_gap_eV": 0.0, "states_at_fermi_level_per_eV_per_atom": 0.46, "unenhanced_sommerfeld_coefficient_mJ_per_K2_per_mol_of_atoms": 1.08, "density_g_per_cm3": 9.03, "volume_Å3_per_atom": 18.52, "magnetic_order": "none", "formation_energy_with_spin_orbit_eV_per_atom": -0.794, "band_gap_with_spin_orbit_eV": 0.0, "states_at_fermi_level_with_spin_orbit_per_eV_per_atom": 0.46, "dimensions_of_bonding": 3, "is_polar": false, "nearest_neighbours_Å": {"Cu–Ga": 2.48, "Pt–Ga": 2.48, "Ca–Pt": 3.22}, "neighbours": {"Ca": "6 Pt (4 at 3.22 and 2 at 3.33 Å), 8 Ga (4 at 3.24 and 4 at 3.38 Å) and 2 Cu at 3.33 Å", "Pt1": "4 Ga at 2.48 Å, 4 Cu at 2.98 Å and 4 Ca at 3.33 Å [distorted cuboctahedron]", "Pt2": "5 Ga (1 at 2.48 and 4 at 2.54 Å) and 4 Ca at 3.22 Å", "Cu": "4 Ga at 2.48 Å, 4 Pt at 2.98 Å and 4 Ca at 3.33 Å [distorted cuboctahedron]", "Ga1 and Ga2": "4 Pt at 2.54 Å, 4 Ga at 2.98 Å and 4 Ca at 3.38 Å [distorted cuboctahedron]", "Ga3": "3 Pt at 2.48 Å, 2 Cu at 2.48 Å and 4 Ca at 3.24 Å"}, "lowest_mixture_of_other_formulas": [{"formula": "Ca2Pt3Ga5", "space_group": "Ibam", "share_of_atoms": 0.5, "formation_energy_eV_per_atom": -0.875, "structure_is_by_analogy": true}, {"formula": "CaPt2Ga2", "space_group": "P4/nmm", "share_of_atoms": 0.25, "formation_energy_eV_per_atom": -0.955, "structure_is_from": "OQMD"}, {"formula": "CaPtGa", "space_group": "Pnma", "share_of_atoms": 0.15, "formation_energy_eV_per_atom": -0.989, "structure_is_from": "the Materials Project"}, {"formula": "Cu", "share_of_atoms": 0.1}], "energy_above_that_mixture_meV_per_atom": 13}, "structure": {"cell": {"a": 4.218, "c": 10.414}, "sites": [["Ca", "2g", 0, 0.5, 0.2469], ["Pt", "1a", 0, 0, 0], ["Pt", "2g", 0, 0.5, 0.6357], ["Cu", "1b", 0.5, 0.5, 0], ["Ga", "1c", 0.5, 0.5, 0.5], ["Ga", "1d", 0, 0, 0.5], ["Ga", "2g", 0, 0.5, 0.874]], "relaxed_in": "r²SCAN", "before_relaxation": {"source": "a calculated one from the Alexandria database", "space_group": "P-4m2", "cell": {"a": 4.357, "c": 10.128}, "sites": [["Ca", "2g", 0, 0.5, 0.2447], ["Pt", "1a", 0, 0, 0], ["Pt", "2g", 0, 0.5, 0.6325], ["Cu", "1b", 0.5, 0.5, 0], ["Ga", "1c", 0.5, 0.5, 0.5], ["Ga", "1d", 0, 0, 0.5], ["Ga", "2g", 0, 0.5, 0.8777]]}}, "notes_on_the_results": {"notes": ["No lower state came from starting with parallel or opposed spins."]}, "run_times": {"relaxation_and_ground_state": ["The learned potential PET-MAD, first guess at the structure, which DFT may not use (10 atoms): 21 s on 4 vCPUs (AMD EPYC).", "Our DFT code, r²SCAN single point, 9 runs (10 atoms): from 11 s (216 k-points, light settings) to 31 s (486 k-points) on 4 vCPUs (AMD EPYC), summing to 3.1 min.", "Our DFT code, r²SCAN single point, 3 runs (20 atoms, spin-polarised, light settings): from 15 s (98 k-points) to 33 s (108 k-points) on 16 vCPUs (AMD EPYC), summing to 70 s.", "Our DFT code, r²SCAN relaxation (10 atoms, 196 k-points, 6 steps): 25 s on 4 vCPUs (AMD EPYC).", "Our DFT code, r²SCAN single point with band energies (10 atoms, 256 k-points, bands at 126 k-points): 16 s on 16 vCPUs (AMD EPYC).", "Our DFT code, r²SCAN single point with density of states (10 atoms, 147 k-points, 1,176-point k-mesh for the density of states): 25 s on 4 vCPUs (AMD EPYC).", "Our DFT code, r²SCAN+SOC single point with density of states (10 atoms, 147 k-points, 1,176-point k-mesh for the density of states): 46 s on 16 vCPUs (AMD EPYC).", "Together these used 52 vCPU-minutes."]}}